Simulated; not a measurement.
{"material": "amorphous Ge₅₀Si₁₁S₃₉", "nominal_atomic_percent": {"Ge": 50.0, "S": 39.0, "Si": 11.0}, "how_its_cells_were_made": "A learned potential (a NEP) cooled 6 melts of about 100 atoms (starting temperature 1200 K) at 0.7 K/ps, under 0.3 GPa, and another, PET-MAD, annealed them. VASP, in r²SCAN+rVV10 without spin, then relaxed each glass's atoms and volume at 0 K. The melts were cooled under a load, which was chosen to bring six trial glasses near their measured densities. So fast a quench leaves more disorder than a real glass has, and the composition may really crystallise or unmix.", "cell": "Number 3 of 6. One cell's values scatter about the glass's.", "atoms_in_the_cell": {"Ge": 50, "S": 39, "Si": 11}, "structure": {"method": "A learned potential's quench, last relaxed in r²SCAN+rVV10 by our DFT code.", "cubic_cell_side_angstrom": 13.542, "positions_angstrom": {"Ge": [[0.32, 2.73, 5.78], [0.06, 5.12, 8.8], [5.64, 9.43, 7.88], [3.86, 6.13, 10.44], [2.31, 6.17, 8.36], [2.6, 2.69, 1.84], [2.82, 12.22, 6.68], [0.38, 1.68, 1.46], [2.55, 7.91, 4.59], [3.27, 4.88, 6.33], [2.11, 12.02, 3.13], [12.45, 6.52, 5.69], [1.75, 1.62, 9.62], [12.66, 4.36, 2.01], [0.83, 12.19, 5.18], [12.94, 0.57, 5.35], [3.4, 1.34, 13.45], [3.19, 0.88, 7.76], [8.09, 7.68, 5.68], [11.53, 2.1, 1.72], [9.66, 12.57, 6.66], [4.58, 8.09, 5.98], [0.92, 5.48, 0.59], [5.08, 12.18, 5.53], [2.7, 2.51, 6.01], [1.5, 0.51, 11.88], [13.45, 2.75, 8.25], [3.05, 5.08, 1.77], [11.16, 9.45, 3.3], [4.96, 5.74, 0.18], [5.67, 4.67, 5.56], [3.8, 2.08, 3.86], [0.53, 8.35, 5.81], [13.5, 4.72, 4.34], [0.74, 4.12, 12.07], [0.02, 7.88, 0.2], [12.8, 10.24, 5.08], [11.0, 10.51, 0.86], [10.36, 7.46, 4.71], [9.13, 12.24, 9.12], [11.28, 0.29, 3.56], [10.73, 1.82, 12.76], [2.91, 9.7, 2.99], [3.21, 10.24, 8.06], [4.21, 13.27, 3.46], [0.74, 12.8, 1.26], [2.32, 5.55, 4.09], [13.26, 1.98, 12.63], [3.77, 8.0, 0.01], [1.39, 8.56, 8.03]], "S": [[7.96, 7.37, 7.91], [7.69, 4.11, 6.43], [12.61, 7.67, 2.5], [3.22, 11.14, 10.16], [9.78, 12.32, 4.35], [7.8, 7.2, 11.57], [12.93, 12.3, 8.62], [10.59, 13.0, 12.66], [13.02, 5.58, 10.9], [2.6, 3.43, 10.82], [11.39, 1.88, 8.5], [10.15, 10.22, 9.81], [1.04, 12.0, 12.72], [6.78, 6.61, 1.39], [5.73, 3.31, 3.77], [9.37, 4.66, 9.52], [11.79, 5.94, 7.73], [12.3, 12.15, 2.19], [5.18, 8.14, 9.83], [2.42, 7.93, 11.59], [8.16, 0.79, 6.63], [5.16, 9.84, 2.67], [6.8, 11.81, 8.81], [8.77, 10.97, 1.2], [9.65, 5.74, 3.39], [7.72, 9.82, 5.11], [6.16, 6.78, 4.69], [5.33, 1.33, 8.18], [4.59, 13.08, 1.03], [7.97, 0.83, 1.24], [13.29, 9.0, 9.57], [6.2, 4.77, 9.56], [7.08, 12.64, 12.16], [8.06, 4.18, 12.76], [4.99, 9.77, 12.84], [11.21, 10.0, 6.69], [10.23, 6.92, 0.16], [5.35, 2.12, 12.6], [2.02, 9.19, 0.95]], "Si": [[11.92, 10.38, 8.68], [6.46, 13.28, 7.28], [7.85, 5.18, 10.91], [6.3, 0.48, 13.54], [7.82, 5.25, 8.19], [3.95, 9.4, 11.06], [11.12, 6.13, 1.94], [8.19, 6.23, 13.42], [8.71, 12.7, 0.03], [11.73, 0.09, 7.36], [5.59, 9.95, 4.78]]}}, "density": {"method": "The volume that VASP's r²SCAN+rVV10 gave after the learned potential's quench.", "known_error": "It was about 4% under the measured density in 32 chalcogenide glasses and films.", "g_per_cm3": 3.47}, "thermal_conductivity": {"method": "Calculated by the harmonic theory of Allen and Feldman, in r²SCAN+rVV10 without spin, by our plane-wave PAW DFT code. That relaxed the cell's atoms again at its volume, to 0.003 eV/Å, and found its force constants by perturbation theory, at 300 eV and Γ. They were interpolated to 4×4×4 wavevectors, with the long-ranged forces of the Born charges. A mode's diffusivity sums its couplings to the others by the heat flux, and we gave that sum's delta function a Gaussian's standard deviation of 0.65 meV, which is four spacings of the lower half of the modes. The modes have Bose–Einstein statistics, and the structure is frozen at every temperature. Anharmonicity, the long free paths of sound waves, any electrons' heat and a film's interfaces are left out.", "known_error": "It usually reads low, and it failed its check on changes. For about 35 chalcogenide glasses and films at room temperature, it gave a median of about 0.75 of the measured value, and 0.6 to 1.15 for eight in ten. Most bulk selenides read about 0.7, as did Ge₂Sb₂Te₅, the best-measured film, while one laboratory's films and two Te-rich glasses mostly read high. It followed the changes among bulk Ge–Ga–Se glasses, but among like tellurides it did worse than assuming none. Other temperatures are unchecked, and many such glasses soften or crystallise below 600 K.", "at_300_k_w_per_m_k": 0.245, "along_x_y_and_z_at_300_k_w_per_m_k": [0.248, 0.245, 0.242], "by_temperature_w_per_m_k": {"100 K": 0.199, "150 K": 0.224, "200 K": 0.235, "250 K": 0.242, "300 K": 0.245, "400 K": 0.249, "500 K": 0.251, "600 K": 0.252}}, "dielectric_response": {"method": "Perturbation theory in r²SCAN+rVV10 by our DFT code, on one shifted k-point, with the ions' part from the harmonic modes at Γ. One soft mode can dominate that part in a cell.", "known_error": "These weren't checked against measurements, and defect levels in a quenched cell's gap can inflate them. In 99 chalcogenide cells the electronic constant was a median 6% above that of a method in VASP, and the static one 9%. In this cell, the program warned that the k-points may be too few for this response.", "electronic_dielectric_constant": 10.5, "static_dielectric_constant": 14.4, "mean_born_charges_e": {"Ge": 0.83, "S": -1.8, "Si": 2.6}}, "run_times": ["r²SCAN+rVV10 relaxation, perturbation theory with a field and Allen–Feldman sums in our DFT code (100 atoms): 581 s on 16 vCPUs (AMD EPYC)."]}